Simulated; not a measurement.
{"formula": "Ta2FeNi9", "space_group": "P4/mmm", "property": "Bader charges", "method": {"name": "r²SCAN, with Bader's analysis of the density", "program": "our DFT code", "known_error": "In our tests on over 100 crystals, our DFT code's and VASP's mean charges of an element differed by 0.01 e in the median, and by about 0.3 e at most, in perchlorates, where our DFT code's match a calculation with all the electrons."}, "notes": ["Sites are numbered by element in the order of the structure's list, and are given only where an element's atoms differ by 0.05 e or more.", "A Bader charge is not an oxidation state: in a salt it's usually smaller, and in an alloy it also counts how the atoms share the space.", "Our own script averages the atoms' charges, and gives any maximum of the density on a bond between two like atoms of a non-metal or metalloid to those atoms.", "Electrons between the atoms, as in an electride, count as an atom's unless the density has a maximum there.", "The values leave out spin–orbit coupling.", "The remaining notes are on the crystal's structure and ground state.", "r²SCAN puts the magnetic metals Cr, Fe and Co too low in energy beside many of their compounds, so one that has been made can seem unstable, most of all where that element is among its competing phases.", "r²SCAN can give a metal moments that are too large, or that the real one lacks, and can choose the wrong order."], "values": {"mean_charges_e": {"Ta": 1.36, "Fe": 0.53, "Ni": -0.36}, "charges_of_unlike_sites_e": {"Ni1": -0.17, "Ni2": -0.42, "Ni3": -0.45, "Ni4": -0.33}, "mean_basin_volumes_Å3": {"Ta": 12.3, "Fe": 10.5, "Ni": 11.7}}, "structure": {"cell": {"a": 3.607, "c": 10.757}, "sites": [["Ta", "2g", 0, 0, 0.3256], ["Fe", "1a", 0, 0, 0], ["Ni", "1c", 0.5, 0.5, 0], ["Ni", "2e", 0, 0.5, 0.5], ["Ni", "2h", 0.5, 0.5, 0.3328], ["Ni", "4i", 0, 0.5, 0.1617]], "relaxed_in": "r²SCAN", "starting_structure": "a calculated one from the Alexandria database"}, "ground_state": {"method": "r²SCAN", "program": "our DFT code", "energy_above_hull_meV_per_atom": 70, "magnetic_order": "ferromagnetic"}, "run_times": {"this_property": ["Our DFT code, r²SCAN single point with Bader charges (12 atoms, 784 k-points, spin-polarised): 82 s on 16 vCPUs (Intel Xeon)."]}}